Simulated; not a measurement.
{"formula": "Ag3BO3", "space_group": "P6_3/mmc", "property": "Bader charges", "method": {"name": "r²SCAN+rVV10, with Bader's analysis of the density", "program": "our DFT code", "known_error": "In our tests on over 100 crystals, our DFT code's and VASP's mean charges of an element differed by 0.01 e in the median, and by about 0.3 e at most, in perchlorates, where our DFT code's match a calculation with all the electrons."}, "notes": ["A Bader charge is not an oxidation state: in a salt it's usually smaller, and in an alloy it also counts how the atoms share the space.", "Our own script averages the atoms' charges, and gives any maximum of the density on a bond between two like atoms of a non-metal or metalloid to those atoms.", "Electrons between the atoms, as in an electride, count as an atom's unless the density has a maximum there.", "The remaining notes are on the crystal's structure and ground state.", "r²SCAN+rVV10 puts Cu's and Ag's filled d levels too high, so such a compound's gap is typically 0.8 to 1.5 eV too narrow, and can close."], "caution": "The crystal's structure or ground state is in some doubt; see the notes after the results.", "values": {"mean_charges_e": {"Ag": 0.61, "B": 2.4, "O": -1.41}, "mean_basin_volumes_Å3": {"Ag": 18.8, "B": 1.5, "O": 12.4}}, "structure": {"cell": {"a": 6.466, "c": 5.252}, "sites": [["Ag", "6h", 0.8248, 0.6496, 0.25], ["B", "2c", "1/3", "2/3", 0.25], ["O", "6h", 0.2108, 0.4216, 0.25]], "relaxed_in": "r²SCAN+rVV10", "starting_structure": "a calculated one from the Alexandria database"}, "ground_state": {"method": "r²SCAN+rVV10", "program": "our DFT code", "energy_above_hull_meV_per_atom": 93, "magnetic_order": "none"}, "notes_on_the_results": {"notes": ["The remaining notes are on the crystal's structure and ground state.", "The crystal's strongest bonds, judged by their lengths, formed layers before its relaxation, and now form a three-dimensional network.", "Another structure of this formula, a measured one (COD 1509894) in space group R-3c, lies 87 meV per atom below the crystal."]}, "run_times": {"this_property": ["Our DFT code, r²SCAN+rVV10 single point with Bader charges (14 atoms, 640 k-points): 8 s on 16 vCPUs (AMD EPYC)."]}}